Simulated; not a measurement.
{"formula": "LiCl5", "space_group": "Cm", "property": "refractive index and optical absorption", "method": {"name": "r²SCAN+rVV10 by independent particles, moved to HSE06's gap, without excitons, local fields, phonons or spin–orbit coupling", "program": "dft", "known_error": "In our tests on 54 crystals with direct gaps over 1.2 eV, it missed the refractive index measured below the gap by 3% on average, while Abbe numbers were about a quarter too high, and absorption near the edge was often only half the measured."}, "notes": ["Local fields would lower the index and the absorption most for light polarised perpendicular to its layers. In our tests on four layered semiconductors, that index less the one within the layers was 0.2 to 0.6 too high, so a large birefringence may be half the real one, and a small one many times too small or of the wrong sign.", "The onsets share the error of HSE06's gap. In our tests on 150 semiconductors to which it gave 1 to 4 eV, HSE06 missed the measured gap by 0.3 eV on average, and was up to about 1 eV too narrow in ionic ones.", "The remaining notes are on the crystal's structure and ground state.", "The gap of a halide in r²SCAN+rVV10 is typically 25 to 35% too narrow, by our tests."], "caution": "The crystal's structure or ground state is in some doubt; see the notes after the results.", "values": {"refractive_index_at_long_wavelengths": 1.86, "electronic_permittivity": 3.54, "refractive_index_at_589_nm": 1.93, "refractive_index_at_589_nm_by_polarisation": {"along b": 1.58, "nearly perpendicular to the bc plane": 1.75, "at 5° from c": 2.45}, "birefringence_at_long_wavelengths": 0.727, "birefringence_at_589_nm": 0.87, "abbe_number": 15, "onset_of_direct_absorption_at_1_per_μm_eV": 3.88, "onset_above_band_gap_eV": 0.49, "onset_of_direct_absorption_at_10_per_μm_eV": 3.96, "direct_absorption_at_589_nm_per_μm": 0, "efficiency_of_an_ideal_solar_cell_0.5_μm_thick_by_direct_absorption_percent": 0.5}, "structure": {"cell": {"a": 6.715, "b": 3.842, "c": 11.444, "beta": 98.04}, "sites": [["Li", "2a", 0, 0, 0], ["Cl", "2a", 0.2439, 0, 0.55], ["Cl", "2a", 0.4141, 0, 0.709], ["Cl", "2a", 0.44, 0, 0.3407], ["Cl", "2a", 0.5356, 0, 0.1779], ["Cl", "2a", 0.6567, 0, 0.9454]], "relaxed_in": "r²SCAN+rVV10", "starting_structure": "a calculated one from the Alexandria database"}, "ground_state": {"method": "r²SCAN+rVV10", "program": "dft", "energy_above_hull_meV_per_atom": 41, "magnetic_order": "none"}, "notes_on_the_results": {"notes": ["Every transition is moved up by 1.13 eV, which makes the least direct gap 3.49 eV, as in HSE06. The band gap in HSE06 is 3.39 eV, and without phonons nothing is absorbed between the two.", "The transition across r²SCAN+rVV10's least direct gap, at Γ, is forbidden or nearly so: its Kane energy 2|p|²/m is under 0.01 eV. The first transition at that point whose mean Kane energy is 1 eV or more lies 1.62 eV higher.", "Direct absorption that is under 1 per μm, but can still matter in a thick piece, begins at the least direct gap of 3.49 eV.", "Some polarisation reaches 1 per μm at 3.59 eV, and at 4.03 eV all of them do, a spread of 0.44 eV. The first polarisation lies along b and the last along b, 0° apart. In between, the strongest absorption falls back to 0.70 per μm, at 3.73 eV.", "Up to 10 eV, the mean ε₂, smoothed by 0.1 eV, has 5 peaks, of which the lowest in energy and the most prominent are 8.3 at 4.2 eV, 6.6 at 5.2 eV, 3.0 at 8.8 eV and 4.3 at 9.5 eV.", "The mean indices, the absorption, its onsets and the efficiency are from n and k averaged over the three principal polarisations, whose permittivities are the eigenvalues of the complex tensor. The electronic permittivity is the mean of those eigenvalues in the static limit, and so needn't be the mean index squared.", "The remaining notes are on the crystal's structure and ground state.", "The crystal's relaxation moved far from the starting structure."]}, "run_times": {"this_property": ["HSE06 single point with band energies (6 atoms, 72 k-points, bands at 7 k-points): 10 s on 16 vCPUs (AMD EPYC).", "r²SCAN+rVV10 single point with independent-particle optics (6 atoms, 120 k-points, 60-point k-mesh for the optics, 47 bands, k·p interpolation between the k-points): 37 s on 4 vCPUs (AMD EPYC).", "r²SCAN+rVV10 single point with independent-particle optics (6 atoms, 120 k-points, 1 k-point for the optics, 12 empty bands): 23 s on 4 vCPUs (AMD EPYC).", "Together these used 6.7 vCPU-minutes."]}}